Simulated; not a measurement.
{"formula": "MoMnRh14", "space_group": "P4/mmm", "property": "electric field gradients and quadrupole couplings", "method": {"name": "r²SCAN", "program": "dft", "known_error": "These runs use the DFT code's usual PAW data, as the ground state did."}, "notes": ["The gradients are for atoms at rest. Vzz is the tensor's principal value of largest size. A coupling is the size of eQVzz/h, for the isotope's tabulated quadrupole moment Q (Stone, IAEA, INDC(NDS)-0833, 2021). A site's number counts its element's sites in the structure's order.", "The gradients are those of the magnetic state, whose order, uneven filling of the orbitals or slight distortion can give a site a gradient or an asymmetry that the structure's symmetry forbids. Where it makes a site's atoms differ, the largest is given. An NQR line leaves out the hyperfine field of that order, which would split it.", "The remaining notes are on the crystal's structure and ground state.", "r²SCAN can give a metal moments that are too large, or that the real one lacks, and can choose the wrong order."], "caution": "Some of these results are doubtful; see the notes after them.", "structure": {"cell": {"a": 5.393, "c": 7.6}, "sites": [["Mo", "1a", 0, 0, 0], ["Mn", "1c", 0.5, 0.5, 0], ["Rh", "1b", 0, 0, 0.5], ["Rh", "1d", 0.5, 0.5, 0.5], ["Rh", "2e", 0, 0.5, 0.5], ["Rh", "2f", 0, 0.5, 0], ["Rh", "8r", 0.2489, 0.2489, 0.2487]], "relaxed_in": "r²SCAN", "starting_structure": "a calculated one from the Alexandria database"}, "values": {"sites": {"Mo": {"Vzz_1e21_V_per_m2": -1.4, "asymmetry": 0.0, "isotope": "95Mo", "quadrupole_coupling_size_MHz": 0.747, "highest_NQR_line_MHz": 0.224}, "Mn": {"Vzz_1e21_V_per_m2": 0.78, "asymmetry": 0.0, "Vzz_axis": "along c", "isotope": "55Mn", "quadrupole_coupling_size_MHz": 6.2, "highest_NQR_line_MHz": 1.86}, "Rh1": {"Vzz_1e21_V_per_m2": -0.01}, "Rh2": {"Vzz_1e21_V_per_m2": null}, "Rh3": {"Vzz_1e21_V_per_m2": null}, "Rh4": {"Vzz_1e21_V_per_m2": 4.97, "asymmetry": 0.54}, "Rh5": {"Vzz_1e21_V_per_m2": 1.03, "asymmetry": 0.68}}}, "ground_state": {"method": "r²SCAN", "program": "dft", "energy_above_hull_meV_per_atom": 32, "magnetic_order": "antiferromagnetic"}, "notes_on_the_results": {"notes": ["In 10²¹ V/m², Vzz comes out as −0.01 (asymmetry 0.00) at Rh2 and +0.11 (asymmetry 0.36) at Rh3. That isn't given as a value, since it changes much with the k-points.", "By Löwdin's projections in the DFT code, Mn's d orbitals hold 5.50 electrons, and dxy + dx²−y² − (dxz + dyz)/2 − dz² is +0.03, with z along the axis of Vzz. These counts move charge from anions to cations, so they compare only between sites with like neighbours, and to about 0.03 electron. A positive imbalance makes Vzz more positive, but uneven p orbitals, which aren't counted, often outweigh it.", "At Mo, Rh1, Rh4 and Rh5, a coarser mesh of k-points may change the gradient by up to a quarter, or by 0.04 × 10²¹ V/m² where it is small.", "At Rh1 the asymmetry comes out as 0.00. Only Vzz is given as a value, and it shows only that the gradient is near zero, since in a metal so small a one may be mostly the k-mesh's noise."]}, "run_times": {"this_property": ["r²SCAN single point with electric field gradients (32 atoms, 245 k-points, spin-polarised): 3.1 min on 16 vCPUs (Intel Xeon).", "r²SCAN single point with electric field gradients on a coarser k-mesh as a check (32 atoms, 147 k-points, spin-polarised): 1.9 min on 16 vCPUs (Intel Xeon).", "r²SCAN single point (32 atoms, 600 k-points, spin-polarised): 4.0 min on 16 vCPUs (Intel Xeon).", "Together these used 2.4 vCPU-hours."]}}